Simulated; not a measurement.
{"formula": "GeAs2O4", "space_group": "P2_1/c", "property": "point defect", "of": {"defect": "As on Ge's site"}, "method": {"name": "r²SCAN supercell at one k-point, searched from several starting structures in PBEsol, corrected for its size, and set against HSE06's band edges", "program": "VASP 6.6.1, with our DFT code for the band edges and the permittivity, and pydefect 0.10.1 for the correction"}, "notes": ["Charges from +1 to −3 were calculated, in a supercell of 84 atoms whose images lie 10.5 Å apart. There, at one mean-value k-point, away from Γ, VASP relaxed 17 defect structures with PBEsol, and then, with r²SCAN, the best at each charge that the defect held. A relaxation stops, often at its first step in the second functional, once it is predicted to gain under 4 meV more in the first or 8 meV in the second, and that gain is counted. One that runs out of steps may have up to 50 meV left. The size correction (after Kumagai and Oba) uses a static permittivity of 7.8 to 16.6 by axis.", "Only the nearest neighbours are listed, so longer bonds may be left out.", "The remaining notes are on the crystal's structure and ground state.", "The gap in r²SCAN is typically 20 to 30% too narrow, by our tests."], "caution": "Some of these results are doubtful; see the notes after them.", "structure": {"cell": {"a": 6.948, "b": 11.802, "c": 5.835, "beta": 110.27}, "sites": [["Ge", "4e", 0.0034, 0.1766, 0.4376], ["As", "4e", 0.2713, 0.5867, 0.7144], ["As", "4e", 0.3775, 0.1403, -0.0005], ["O", "4e", 0.1661, 0.703, 0.5212], ["O", "4e", 0.1737, 0.2269, 0.8097], ["O", "4e", 0.2173, 0.0172, 0.972], ["O", "4e", 0.4613, 0.1056, 0.7471]], "relaxed_in": "r²SCAN", "starting_structure": "a guess, made by putting other elements into another crystal's structure, and relaxing or resizing it with learned potentials"}, "values": {"stable_charges": null, "transition_levels": null, "formation_energy_with_fermi_level_at_valence_band_top_eV": null, "formation_energy_with_fermi_level_in_mid_gap_eV": null}, "ground_state": {"method": "r²SCAN", "program": "our DFT code", "energy_above_hull_meV_per_atom": 147, "magnetic_order": "none"}, "notes_on_the_results": {"notes": ["The band edges are HSE06's, by our DFT code, 4.0 eV apart. Aligned by the mean electrostatic potential, HSE06's valence-band top lies 0.36 eV below r²SCAN's, and its conduction-band bottom 0.37 eV above r²SCAN's, whose gap is 3.25 eV with the supercell's settings. Unless it is said below, a deep level stays put while those edges move, so its depth changes by that edge's shift.", "The defect's levels aren't settled, since at a charge of −3 the whole cell rearranged. Started from the same rearrangement, the perfect supercell gains nothing that matters in PBEsol, so the rearrangement is the defect's own, and reaches too far for this cell.", "The study goes on without counting those runs of the defect, so none of the numbers below is settled. As the Fermi level rises through the gap, the defect's charge goes from +1 to 0, then −1, then −3. (+1/0) lies 2.44 eV above the valence-band top and 1.54 eV below the conduction-band bottom. (0/−1) lies 2.46 eV above the valence-band top and 1.52 eV below the conduction-band bottom. (−1/−3) lies 2.70 eV above the valence-band top and 1.28 eV below the conduction-band bottom. It takes more than one electron at once, but there the charge −2 lies 0.08 eV higher, so near that a negative U isn't shown. A missing state could only deepen the donor level.", "At a charge of +1, it has 4 O at 1.78 to 2.30 Å, where Ge had 3 O at 1.91 to 2.17 Å, and lies 0.3 Å off the site. At a charge of 0, with one unpaired electron and 71% of the atoms' spin on one As, it has 2 O at 1.84 Å, where Ge had 3 O at 1.91 to 2.17 Å (of which 1 O is now 2.65 Å away), and lies 0.3 Å off the site. At a charge of −1, it has 2 O at 1.92 Å, where Ge had 3 O at 1.91 to 2.17 Å (of which 1 O is now 3.08 Å away), and lies 1.0 Å off the site. At a charge of −3, it has 1 O at 1.95 Å and 1 As at 2.28 Å, where Ge had 3 O at 1.91 to 2.17 Å (of which 2 O are now 2.98 to 3.01 Å away), and lies 1.0 Å off the site, and one O atom has moved 0.9 Å off its site.", "Formation energy, not settled: 0.26 eV with the Fermi level in mid-gap (−1.73 eV at the valence-band top and −3.37 eV at the conduction-band bottom), under the conditions of growth that favour the defect most, with chemical potentials, counted from the elements at 0 K, of 0.00 eV for As and −1.24 eV for Ge, in equilibrium with elemental As, solid As₂O₃ from the Materials Project and solid GeO₂ from the Materials Project. Where the energy is below zero, the defect would form until it had moved the Fermi level. These energies put the crystal 147 meV per atom above its competing phases of other formulas, so it is taken as level with them, which narrows the chemical potentials' range or fixes them.", "At a charge of 0 the defect can capture a hole from the valence-band top, which frees 2.44 eV. Its luminescence isn't settled, since its levels aren't, so these numbers are only for information. The atoms then move, by 8.1 amu^½ Å in mass-weighted distance, and give 1.61 eV to phonons, so the emission peaks at 0.83 eV. Of that relaxation, 0.27 eV is the correction for the cell's size, mostly for the ions' polarisation beyond it. The motion and its forces are only those within the cell. By the forces that set off that motion, the phonons' mean energy is 40 meV, and so the Huang–Rhys factor is 40. That makes the band 0.60 eV wide at half its height in the cold, and 0.74 eV at 300 K. The two states' parabolas cross 0.11 eV up, which is the classical barrier to capture without light. Any error in HSE06's gap passes into these energies.", "At a charge of −2 and −3 at least one starting structure didn't settle, or rearranged the whole cell, and is left out.", "These further numbers aren't settled. Another state at a charge of −3 isn't counted, since the whole cell rearranged. If it is counted, then by r²SCAN's own states, at +1, 0, −1, −2 and −3, (+1/−3) lies 1.58 eV below the conduction-band bottom."], "on_the_method": {"known_error": "This sort of defect wasn't checked systematically, but donors' levels deeper than 0.1 eV were 0.4 eV from measured ones on average, and anion vacancies' 0.6 eV; formation energies were 0.5 eV off for Schottky and Frenkel pairs, nearly all in halides, and a like calculation of neutral oxygen vacancies was 0.8 eV off."}}, "run_times": {"this_property": ["Our DFT code, r²SCAN single point (28 atoms, 24 k-points): 35 s on 4 vCPUs (Intel Xeon).", "Our DFT code, HSE06 single point with band energies (28 atoms, 12 k-points, bands at 4 k-points): 1.8 min on 16 vCPUs (AMD EPYC).", "Our DFT code, r²SCAN single point with band energies (28 atoms, 48 k-points, bands at 4 k-points): 14 s on 16 vCPUs (Intel Xeon).", "Our DFT code, r²SCAN DFPT Γ-point phonons, permittivity and Born charges with their ground state (28 atoms, 24 k-points, further k-points of its own for the field's response): 50 s on 16 vCPUs (AMD EPYC).", "pydefect, finite-size charge corrections, 21 runs: 2 to 3 s each on 4 vCPUs, summing to 50 s.", "Its runs, timed or not, include those on the perfect crystal, and any on an element, but not those behind its hull of competing phases."]}}